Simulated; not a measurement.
{"formula": "Ac3Al2MoO9", "space_group": "P-3m1", "property": "band gap", "method": {"name": "HSE06, without phonons or spin–orbit coupling", "program": "dft", "known_error": "In our one test on a magnet of a 4d or 5d metal HSE06's gap was about 2 eV wider than the measured one, and in 44 magnetic insulators of 3d metals it missed by 0.7 eV on average."}, "notes": ["Whether the gap is direct is judged in the zone of the magnetic cell, which is twice as large as the crystal's primitive cell and folds its bands.", "Excitations within a partly filled d shell can absorb light far below this gap.", "Spin–orbit coupling, which is left out, may change this gap.", "An atomic sphere holds only a third to three quarters of a 4d or 5d ion's spin.", "The remaining notes are on the crystal's structure and ground state.", "The gap in r²SCAN+U may be too narrow, but a U on Mo or W can also open a gap in a crystal that is really a metal.", "r²SCAN+U can choose the wrong magnetic order, or give one to a crystal that really has none."], "caution": "Some of these results are doubtful; see the notes after them.", "structure": {"cell": {"a": 5.563, "c": 6.866}, "sites": [["Al", "2d", "1/3", "2/3", 0.16], ["Ac", "1a", 0, 0, 0], ["Ac", "2d", "1/3", "2/3", 0.6725], ["Mo", "1b", 0, 0, 0.5], ["O", "3e", 0.5, 0, 0], ["O", "6i", 0.1741, 0.8259, 0.3198]], "relaxed_in": "r²SCAN+U (U = 2.7 eV on Mo)", "starting_structure": "a calculated one from the Alexandria database"}, "values": {"band_gap_eV": 2.61, "gap_type": "indirect", "least_direct_gap_eV": 2.96, "band_gap_with_spin_orbit_eV": null, "sizes_of_the_largest_moments_within_atomic_spheres_μB": {"Mo": 1.58}}, "ground_state": {"method": "r²SCAN+U", "program": "dft", "energy_above_hull_meV_per_atom": 26, "band_gap_eV": 2.64, "band_gap_with_spin_orbit_eV": 2.65, "magnetic_order": "antiferromagnetic"}, "notes_on_the_results": {"notes": ["HSE06 can hold up moments and open a false gap in a compound of a 4d or 5d metal that is really a metal, as many ruthenates and molybdates are.", "HSE06 with spin–orbit coupling isn't set up here for magnets. The change that the coupling makes in r²SCAN+U would leave a gap of 2.62 eV, but what it does to this partly filled shell there needn't hold in HSE06.", "The remaining notes are on the crystal's structure and ground state.", "A non-collinear magnetic order, of which none was calculated, is likely to be lower."]}, "run_times": {"this_property": ["HSE06 single point with band energies (30 atoms, 12 k-points, bands at 3 k-points, spin-polarised): 35 s on 32 vCPUs (AMD EPYC).", "PBEsol+U single point (30 atoms, 12 k-points, spin-polarised): 19 s on 4 vCPUs (AMD EPYC).", "HSE06 single point (30 atoms, 12 k-points, spin-polarised): 20 s on 32 vCPUs (AMD EPYC).", "Together these used 31 vCPU-minutes."]}}